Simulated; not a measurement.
{"property": "capture of carriers at a defect's level", "host": "α-Al₂O₃", "formula": "Al2O3", "space_group": "R-3c", "defect": "C on a site of O next to an interstitial Cu", "symbol": "C_O–Cu_i", "level": "(+2/+1)", "series": ["Capture at the levels of C_O–Cu_i in α-Al₂O₃", "Capture at the (+2/+1) level of C_O in α-Al₂O₃, alone and with a neighbouring defect", "Capture at the (+2/+1) level of Cu_i in α-Al₂O₃, alone and with a neighbouring defect"], "method": "Every value is calculated by DFT, and not measured, in our plane-wave PAW DFT code. Each is under its method's name: the screened hybrid HSE06; DD-r²SCAN, which is r²SCAN with a share of 1/ε∞ = 0.322 of unscreened exact exchange; the middle-range hybrid HISS; or plain r²SCAN, whose gap is too narrow. The cell has 190 sites, on r²SCAN's lattice, with one mean-value k-point and smooth cutoffs centred on 510 eV (HSE06 and HISS) and 540 eV (DD-r²SCAN and r²SCAN). Each charge's start came from a search of many sites, shapes and spins in r²SCAN and HSE06, on an earlier build. HSE06 relaxed those starts. To find two states that a downhill path joins, one charge's structure is then given the other charge and relaxed. Each method relaxed both states at those spins, and followed each along the line through the minima, with closed shells kept unpolarised. Lower electronic states were searched for at both minima's structures, and not at the other points. The points take a looser SCF tolerance than the default, which moved a test's energy by under 0.2 meV. Where the carrier leaves its orbital on the defect, the difference of the two curves is extended as a straight line. Levels have Kumagai and Oba's correction (Phys. Rev. B 89, 195205), and count from that method's own band edges. The ions beyond the cell are added, as a second vibration that a point charge displaces, to the relaxation energies, Huang–Rhys factors, light, barriers and cross-sections. Cross-sections follow Alkauskas, Yan and Van de Walle (Phys. Rev. B 90, 075202), on each method's anharmonic curves. All take HSE06's electron–phonon coupling with the bands within 26 meV of the edge, uncorrected for the cell's charge, and a point charge's Sommerfeld factor at HSE06's harmonic mean mass. That analysis is by our own code. There is no spin–orbit coupling, dispersion term, vibrational entropy or narrowing of the gap by vibrations.", "lab_check": {"result": "This kind missed most of the marks that were set before it was compared with measurements. Only its levels passed. The figures are HSE06's, mostly for Si, Ge and GaN, and no gate oxide or silicon nitride was checked.", "levels": "Passed in HSE06 and DD-r²SCAN, and missed in the other two. 55 of 57 were found, and missed by 0.13 eV on average (10% of the gap), and by up to 0.67. DD-r²SCAN's missed by 0.13, HISS's by 0.18 and r²SCAN's by 0.28. Differences within a host missed by 0.14 eV, which is 90% of their mean size, though those over 0.2 eV had the right sign in 93% of pairs. The only three in oxides (Ga₂O₃ and ZnO) were all about 0.4 eV too shallow (34 to 71% of their depth). HSE06's gaps of GaN and AlN are 8% too narrow, and the other hybrids' 5 to 16% too wide. Oxides' gaps may be further off.", "relaxation_energies": "Missed. 20 were too large by 0.17 eV on average (53% of the measured mean), as an offset and not a factor, and the other hybrids' were larger still. In GaN about 0.07 eV of that comes from how the measured ones are defined. Changes within a host were good to 28%, and those over 0.1 eV had the right sign in 96% of pairs. Ten phonon energies were 37% too low, largely as they leave out the ions beyond the cell.", "light": "Missed. All 16 energies were too low, by 0.45 eV on average (17%; DD-r²SCAN's missed by 12% and HISS's by 11%) and by up to 1.3 in ZnO, though changes over 0.2 eV within a host all had the right sign. Ten widths in GaN were within 11% on average, but their order was unreliable.", "cross_sections": "Missed badly. 30 of 44 got a value. The 16 that release under three times their relaxation energy were off by a median factor of 10, and by up to 10⁵. The other 14 were off by a median factor of about 6,000, and by up to 10¹⁰ or more, nearly all too low, as were all 7 at attractive centres.", "barriers": "Missed. The cross-sections' own had a value for only 11, which missed by 0.02 eV on average, or as much as their size. Of the 16 classical barriers on the curves, 8 were under 0.1 eV, and the rest were 0.12 to 2.3 eV. So a high barrier or a small cross-section here doesn't show that the real capture is slow."}, "known_error": "A random sample, of 69 levels of 25 defects, was repeated in HSE06 in a cell about twice as large, at one k-point. In gaps over 2 eV the levels moved by 0.3% of the gap on average, the relaxation energies by 1.5% of their mean and the barriers by 5% of theirs. In narrower gaps those were 1.3%, 7% and 27%, the last mostly in a few cases. Cross-sections typically moved under twofold, but at worst by over 10⁵ (in Ge). By the later, fuller set of those repeats, about one in nine distances between the minima, and one in seven Huang–Rhys factors, moved by 10% or more. Searching 26 crossings in all coordinates changed their barriers by about 20% of their mean, and lowered 5 by over 0.1 eV. In a small cell, VASP's HSE06 repeated 172 sums of the two relaxation energies to 0.3% of their mean in the wider gaps, and to 0.5% in the narrower. In one more it ended in another electronic state, and was 55% higher. A barrier that rests on an extended curve is rough. Searching 61 defects again, with three times the random moves, found a lower state at 7 of their 183 stable charges (4%).", "definitions": "Q is the mass-weighted distance along the straight line from the higher charge's minimum (x = 0) to the lower's (x = 1). A charge's relaxation energy is its energy at the other's structure above its own minimum. Its phonon energy is from the cell's curvature along Q about that minimum, and its Huang–Rhys factor counts the phonons in its relaxation. A barrier on the curves is the least classical energy at which the two states meet, with the carrier at its band's edge. Tunnelling or a crossing off the line can make a real activation energy far lower, and a repulsive centre's field adds to it. Marcus's is (released − λ)²/4λ, for the mean relaxation energy λ, where the two are within twofold. A capture is inverted if it releases more than the final charge's relaxation energy. Light's energies are vertical ones, between the level and that band's edge. They're given where they lie in the gap and both charges keep the carrier on the defect, and don't show that it glows. A width is at half height, for a Gaussian. It takes one vibration along the line for all those in the cell, and so is narrower than they would give wherever soft and stiff ones both take part. A cross-section is for direct capture by many phonons alone, into one final structure, and is the coefficient over √(3kT/m), with the density-of-states mass. It leaves out capture through excited or hydrogen-like states, other vibrations, Auger capture and light, so a real one can be far larger. The carrier is taken to be in its band, though many oxides trap holes by themselves. A host's atom between the sites, with an empty site beside it, has sometimes just swung aside by about 1 Å, with its bonds whole. A small v is a vacancy.", "notes_with_values_in_HSE06_unless_they_name_another_method": ["Some of these results are doubtful; see the notes after them."], "band_gap_eV": {"HSE06": 8.11, "DD-r²SCAN": 10.15, "HISS": 9.45, "r²SCAN": 7.15}, "level_above_valence_band_eV": {"HSE06": 2.42, "DD-r²SCAN": 3.41, "HISS": 2.97, "r²SCAN": 1.89}, "distance_between_the_minima_u½Å": {"HSE06": 1.26, "DD-r²SCAN": 1.41, "HISS": 1.37, "r²SCAN": 1.17}, "longest_move_of_an_atom_Å": {"HSE06": 0.1, "DD-r²SCAN": 0.11, "HISS": 0.1, "r²SCAN": 0.09}, "part_of_each_relaxation_energy_from_ions_beyond_the_cell_eV": 0.39, "states": [{"charge": 2, "net_spin_μB": 1, "structure_in_HSE06": "One Cu lies between the sites, with 1 C at 1.85 Å, 5 O at 1.94 to 2.06 Å and 2 Al at 2.27 Å. One C lies on a 4-fold site of O, with 1 Cu at 1.85 Å and 4 Al at 1.98 to 2.19 Å. Those two atoms are 1.85 Å apart.", "relaxation_energy_eV": {"HSE06": 1.11, "DD-r²SCAN": 1.24, "HISS": 1.22, "r²SCAN": 1.03}, "phonon_energy_meV": {"HSE06": 62, "DD-r²SCAN": 60, "HISS": 61, "r²SCAN": 63}, "Huang_Rhys_factor": {"HSE06": 15.0, "DD-r²SCAN": 18.0, "HISS": 17.0, "r²SCAN": 14.0}}, {"charge": 1, "net_spin_μB": 2, "structure_in_HSE06": "One Cu lies between the sites, with 1 C at 1.89 Å, 5 O at 1.97 to 2.11 Å and 2 Al at 2.21 to 2.27 Å. One C lies on a 4-fold site of O, with 1 Cu at 1.89 Å and 4 Al at 1.97 to 2.11 Å. Those two atoms are 1.89 Å apart.", "relaxation_energy_eV": {"HSE06": 1.17, "DD-r²SCAN": 1.29, "HISS": 1.27, "r²SCAN": 1.09}, "phonon_energy_meV": {"HSE06": 65, "DD-r²SCAN": 63, "HISS": 64, "r²SCAN": 66}, "Huang_Rhys_factor": {"HSE06": 16.0, "DD-r²SCAN": 18.0, "HISS": 17.0, "r²SCAN": 14.0}}], "electron_capture": {"reaction": "C_O–Cu_i(+2) + e⁻ → C_O–Cu_i(+1)", "centre": "attractive", "energy_released_eV": {"HSE06": 5.7, "DD-r²SCAN": 6.73, "HISS": 6.47, "r²SCAN": 5.26}, "barrier_on_the_curves_eV": {"HSE06": "over 2.5", "DD-r²SCAN": "over 2.5", "HISS": "over 2.5", "r²SCAN": "over 2.5"}, "Marcus's_barrier_eV": {"HSE06": "over 2.5", "DD-r²SCAN": "over 2.5", "HISS": "over 2.5", "r²SCAN": "over 2.5"}, "emitted_light_eV": {"HSE06": 4.53, "DD-r²SCAN": 5.45, "HISS": 5.2, "r²SCAN": 4.17}, "its_width_at_0_K_eV": {"HSE06": 0.72, "DD-r²SCAN": 0.73, "HISS": 0.73, "r²SCAN": 0.7}, "absorbed_light_that_frees_the_carrier_eV": {"HSE06": 6.81, "DD-r²SCAN": 7.98, "HISS": 7.7, "r²SCAN": 6.29}, "doubts_on_the_cross_section": "In HSE06 the capture releases over three times its relaxation energy, where one vibration gives far too little, and other routes usually take over. An attractive centre often captures much faster through its hydrogen-like states.", "direct_multiphonon_cross_section_at_300_K_cm²": {"HSE06": "under 1e-24", "DD-r²SCAN": "under 1e-24", "HISS": "under 1e-24", "r²SCAN": "under 1e-24"}, "in_HSE06": {"coupling_eV_per_u½Å": 0.02, "coupling_taken_at": "C_O–Cu_i(+1)", "Sommerfeld_factor_at_300_K": 20.0}}, "hole_capture": {"reaction": "C_O–Cu_i(+1) + h⁺ → C_O–Cu_i(+2)", "centre": "repulsive", "energy_released_eV": {"HSE06": 2.42, "DD-r²SCAN": 3.41, "HISS": 2.97, "r²SCAN": 1.89}, "Marcus's_barrier_eV": {"HSE06": 0.36, "DD-r²SCAN": 0.91, "HISS": 0.6, "r²SCAN": 0.16}, "emitted_light_eV": {"HSE06": 1.31, "DD-r²SCAN": 2.17, "HISS": 1.75, "r²SCAN": 0.86}, "its_width_at_0_K_eV": {"HSE06": 0.68, "DD-r²SCAN": 0.71, "HISS": 0.71, "r²SCAN": 0.66}, "absorbed_light_that_frees_the_carrier_eV": {"HSE06": 3.59, "DD-r²SCAN": 4.7, "HISS": 4.24, "r²SCAN": 2.98}, "direct_multiphonon_cross_section_at_300_K_cm²": {"HSE06": 9.2e-22, "DD-r²SCAN": "under 1e-24", "HISS": 1.8e-23, "r²SCAN": 2.6e-20}, "in_HSE06": {"coupling_eV_per_u½Å": 0.012, "coupling_taken_at": "C_O–Cu_i(+2)", "Sommerfeld_factor_at_300_K": 0.0013, "coefficient_at_300_K_cm³_per_s": 7.3e-15, "cross_section_cm²": {"150 K": 8.5e-23, "450 K": 4.4e-21}, "its_activation_energy_near_300_K_eV": 0.09}}, "agreement_between_methods": {"the_level_lies": {"in the gap's lower half": "HSE06, DD-r²SCAN, HISS and r²SCAN"}, "the_lower_barrier_on_the_curves_is": {"the hole's": "HSE06, DD-r²SCAN, HISS and r²SCAN"}, "the_electron's_capture_is": {"inverted": "HSE06, DD-r²SCAN, HISS and r²SCAN"}, "the_hole's_capture_is": {"inverted": "HSE06, DD-r²SCAN, HISS and r²SCAN"}, "range_of_λ_among_the_hybrids_as_percent_of_its_mean": 10}, "atoms_in_HSE06": {"orbital_that_takes_the_carrier": "By Löwdin's projections at x = 0.5 and one k-point, which can make like atoms differ, it has 41% on Cu1 (mostly d), 27% on C1 (mostly p), 6% on O2 (mostly p) and 6% on O3 (mostly p), and 0% on the half of the atoms that is furthest from the defect.", "bonds_and_near_distances_that_change_most_Å_from_+2_to_+1": ["Al3–C1 2.179 → 2.021", "O3–Cu1 1.988 → 2.104", "O3–Al6 2.077 → 1.982", "Al2–O2 2.060 → 2.149", "O6–Al7 2.033 → 1.950", "Al4–C1 2.193 → 2.112"], "columns": "atom | place at x = 0, in Å from the defect's middle | move to x = 1, in Å | moments at x = 0 and 1, in μB | Bader charges likewise", "nearest_atoms": ["Cu1 | 0.76 -0.01 -0.53 | -0.02 -0.05 0.04 | -0.18 0.56 | 0.93 0.82", "C1 | -0.76 0.01 0.53 | -0.06 0.07 0.04 | 0.74 0.74 | -1.50 -1.95", "O1 | 2.35 -0.04 -1.64 | 0.02 -0.01 -0.01 | -0.03 0.03 | -1.62 -1.65", "O2 | 1.54 -1.43 0.56 | 0.04 -0.07 0.00 | 0.00 0.07 | -1.59 -1.63", "Al1 | -1.72 -1.45 -0.41 | 0.02 0.05 0.03 | 0.05 0.07 | 2.56 2.55", "O3 | -0.01 1.43 -1.65 | 0.02 0.06 -0.05 | 0.00 0.06 | -1.61 -1.66", "Al2 | 0.82 0.10 1.74 | -0.04 0.03 -0.03 | 0.04 0.05 | 2.56 2.55", "O4 | -0.13 -1.40 -1.75 | 0.00 -0.02 -0.03 | 0.02 0.02 | -1.64 -1.67", "O5 | 1.68 1.46 0.60 | 0.03 0.02 -0.01 | 0.00 0.03 | -1.65 -1.68", "Al3 | -1.59 1.47 1.91 | 0.00 -0.06 -0.03 | 0.05 0.05 | 2.58 2.57", "Al4 | -1.73 1.40 -0.87 | 0.03 -0.01 0.03 | 0.07 0.08 | 2.57 2.57", "Al5 | 0.74 0.01 -2.79 | 0.01 0.02 0.03 | 0.00 0.00 | 2.58 2.58", "O6 | -2.49 0.03 2.65 | -0.06 0.00 0.06 | 0.02 0.02 | -1.70 -1.72", "Al6 | 0.78 2.81 -2.99 | -0.01 -0.01 0.01 | 0.00 0.00 | 2.59 2.59", "Al7 | -4.00 0.03 4.01 | 0.00 0.00 0.00 | 0.00 0.00 | 2.59 2.59"]}, "curves_in_HSE06": {"columns": "x | Q in u½Å | the cell's energy in eV above its own minimum, of C_O–Cu_i(+2) | of C_O–Cu_i(+1). Brackets mark a point that the curve leaves out, as one charge's electrons are changing their state there or before it, and a dash one that wasn't obtained.", "points": ["-1.89 | -2.38 | 2.604 | 6.181", "-1.39 | -1.75 | 1.402 | 4.271", "-0.91 | -1.15 | 0.601 | 2.764", "-0.44 | -0.56 | 0.140 | 1.589", "0.00 | 0.00 | 0.000 | 0.774", "0.25 | 0.31 | 0.045 | 0.439", "0.50 | 0.63 | 0.179 | 0.197", "0.75 | 0.94 | 0.403 | 0.050", "1.00 | 1.26 | 0.717 | 0.000", "1.42 | 1.79 | 1.449 | 0.144", "1.85 | 2.34 | 2.473 | 0.608", "2.29 | 2.88 | 3.769 | 1.410", "2.73 | 3.44 | 5.372 | 2.613"]}, "host_crystal": {"primitive_cell_Å": ["-4.7596 0.0000 0.0000", "2.3798 -4.1219 0.0000", "-2.3798 1.3740 4.3321"], "supercell_matrix": [[-2, -3, -1], [0, 2, -1], [3, 0, -1]], "nearest_image_Å": 12.7, "means_over_directions_in_r²SCAN": {"optical_permittivity": 3.1, "static_permittivity": 10.1, "mean_longitudinal_optical_phonon_meV": 108}, "masses_of_one_band_and_valley_in_HSE06": {"electron": {"density_of_states": 0.38, "harmonic_mean": 0.38}, "hole": {"density_of_states": 2.1, "harmonic_mean": 0.9}}}, "notes_on_the_results": {"notes_with_values_in_HSE06_unless_they_name_another_method": ["In the search for starts C_O–Cu_i(+1) had another spin within 0.1 eV, so its spin is undecided.", "In r²SCAN the search's lowest C_O–Cu_i(+1) had a net spin of 0 μB, but that method's values here are at HSE06's spin."]}, "run_times": ["HSE06 relaxation and search for lower electronic states in our DFT code, 3 runs (191 atoms): 27 to 32 s each on one H100.", "HSE06 in our DFT code: both charges' relaxations, the points of both curves, and the searches for lower electronic states (191 atoms): 231 s on one H100.", "HSE06 relaxation of the perfect supercell, and band edges in the primitive cell, in our DFT code (190 atoms): 22 s on one H200.", "HSE06 electron–phonon couplings with the band edges in our DFT code (191 atoms): 169 s on one H100.", "DD-r²SCAN in our DFT code: both charges' relaxations, the points of both curves, and the searches for lower electronic states (191 atoms): 333 s on one H100.", "DD-r²SCAN relaxation of the perfect supercell, and band edges in the primitive cell, in our DFT code (190 atoms): 14 s on one H200.", "HISS in our DFT code: both charges' relaxations, the points of both curves, and the searches for lower electronic states (191 atoms): 345 s on one H100.", "HISS relaxation of the perfect supercell, and band edges in the primitive cell, in our DFT code (190 atoms): 28 s on one H200.", "r²SCAN in our DFT code: both charges' relaxations, the points of both curves, and the searches for lower electronic states (191 atoms): 848 s on 32 vCPUs (Intel Xeon 6975P-C).", "r²SCAN relaxation of the perfect supercell, and band edges in the primitive cell, in our DFT code (190 atoms): 12 s on 32 vCPUs (AMD EPYC)."]}